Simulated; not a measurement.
{"material": "amorphous Si₆₅B₂₅Mg₁₀ oxynitride with 59% N", "family": "silicate glasses and oxynitrides", "design": {"base": "Si", "second": "Mg", "second_percent": 10, "third": "B", "third_percent": 25, "fourth": null, "fourth_percent": 0, "nitrogen": 59}, "nominal_atomic_percent": {"B": 10.55, "Mg": 4.22, "N": 34.11, "O": 23.71, "Si": 27.42}, "method": "One cell of this glass, which learned potentials quenched from the melt and DFT then relaxed. One cell's values scatter about the glass's. Springs kept the hot anions from pairing. So fast a quench leaves more disorder than a real glass has, and the composition may really crystallise or unmix. VASP then calculated the cells in r²SCAN+rVV10 at one k-point, without spin. A cell counts as relaxed if no force is over 0.15 eV/Å. A learned potential proposes how the ions follow a strain or a field, and directions in which it slides are pinned. That can leave one cell's modulus a fifth too high. The moduli are Voigt's averages, an upper bound. Neighbours are counted within 1.32 times the cation's usual distance to its three nearest anions, and their means are over the cations. The mean bond length averages each kind of bond's median. The formation energy is from the elements' crystals and molecules, whose runs had their own cutoff and k-meshes, with no correction. The electrons' responses are plain r²SCAN's. The spectrum is of independent electrons on a finer mesh, with the empty bands raised by HSE06's shift. Tauc's line is fitted where α is 30,000 to 200,000 per cm, and no gap is given where it ends well below the cells' lowest transitions. The index is at 633 nm, from ε∞ in a finite field, with that spectrum's dispersion.", "check_against_measurements": {"summary": "Against measurements on dense films and bulk glasses of oxides and oxynitrides, this method's mean error, and its root-mean-square error in a change, were: density 1% low and 5% (45 cases); Young's modulus 18% low and 21% (29 cases); index 1% high and 3% (34 cases); dielectric constant κ 3% low and 37% (76 cases); Tauc gap 13% low and 23% (31 cases, and 1 with no value). Over amorphous materials of all sorts, they were 1% high and 2% for 50 bond lengths, and 1% high and 13% for 53 coordination numbers. No formation energy or thermal conductivity was compared.", "properties": {"density": {"bar": "met", "least_change_taken_as_resolved": "12%"}, "Young's modulus": {"bar": "missed, with an error in a change of 21% (23% among films), against a bar of 11% and 64% for predicting no change", "least_change_taken_as_resolved": "26%"}, "refractive index": {"bar": "missed, with an error in a change of 4.1% among films, against a bar of 3.5% and 19% for predicting no change", "least_change_taken_as_resolved": "7%"}, "dielectric constant κ": {"bar": "missed, with an error in a change of 37% (45% among films), against a bar of 15% and 90% for predicting no change", "least_change_taken_as_resolved": "45%"}, "Tauc gap": {"bar": "missed, with an error in a change of 23%, against a bar of 9% and 39% for predicting no change", "least_change_taken_as_resolved": "26%"}, "mean bond length": {"bar": "missed, with an error in a change of 2.7% among films, against a bar of 2% and 22% for predicting no change", "least_change_taken_as_resolved": "4%"}, "mean coordination number": {"bar": "missed, with an error in a change of 13% (15% among films), against a bar of 10% and 69% for predicting no change", "least_change_taken_as_resolved": "17%"}}}, "caution": "Some of these results are doubtful; see the notes after them.", "atoms_in_the_cell": {"B": 11, "Mg": 4, "N": 35, "O": 24, "Si": 28}, "density_g_per_cm3": 2.617, "youngs_modulus_gpa": 154.924, "mean_coordination": 3.791, "mean_bond_length_angstrom": 1.702, "formation_energy_ev_per_atom": -1.702, "static_dielectric_constant": 6.509, "refractive_index": 1.797, "tauc_gap_ev": 4.778, "bulk_modulus_gpa": 111.831, "shear_modulus_gpa": 61.037, "electronic_dielectric_constant": 3.157, "hse06_gap_between_levels_at_gamma_ev": 4.729, "failures": [], "structure_from_the_learned_potential": {"cubic_cell_side_angstrom": 10.607, "positions_angstrom": {"B": [[2.94, 6.263, 1.678], [6.236, 4.718, 6.793], [9.101, 2.796, 1.084], [0.697, 7.054, 2.112], [7.51, 2.953, 2.929], [2.752, 4.739, 10.469], [8.715, 0.018, 8.05], [7.088, 1.12, 4.598], [7.764, 8.974, 2.091], [5.092, 4.346, 9.174], [2.493, 1.132, 4.548]], "Mg": [[3.453, 2.713, 1.198], [10.507, 2.95, 4.05], [4.739, 1.996, 3.639], [5.761, 4.912, 1.086]], "N": [[5.737, 6.288, 4.531], [2.296, 5.028, 1.256], [3.642, 0.698, 5.017], [8.675, 6.367, 9.294], [4.274, 9.06, 1.094], [9.574, 8.53, 5.523], [9.049, 10.441, 9.464], [7.106, 5.894, 7.118], [6.714, 2.093, 3.679], [3.954, 0.65, 9.998], [1.163, 4.688, 4.608], [6.278, 10.552, 10.313], [1.805, 1.515, 0.954], [8.363, 0.371, 4.47], [4.441, 6.442, 1.967], [8.178, 6.344, 4.608], [7.069, 4.33, 2.652], [8.901, 2.412, 2.522], [5.099, 10.273, 7.597], [8.379, 3.632, 8.071], [10.458, 6.33, 1.108], [2.009, 4.011, 7.184], [10.084, 3.243, 5.959], [0.274, 7.124, 3.484], [10.152, 5.852, 6.985], [8.188, 2.188, 0.082], [3.043, 6.048, 4.151], [2.105, 7.421, 1.837], [7.959, 10.39, 1.689], [7.878, 9.81, 7.247], [1.46, 4.682, 9.764], [1.498, 1.66, 3.827], [4.1, 4.375, 10.222], [5.045, 4.403, 7.696], [9.485, 0.786, 7.075]], "O": [[8.772, 8.485, 2.879], [6.556, 8.291, 2.164], [3.825, 3.712, 5.339], [6.43, 8.157, 8.689], [0.073, 8.427, 10.367], [10.394, 0.233, 2.449], [3.59, 3.515, 2.966], [6.211, 0.826, 5.624], [0.04, 8.666, 7.898], [6.401, 1.884, 8.655], [6.234, 8.32, 6.021], [2.43, 2.283, 9.085], [0.004, 2.657, 8.599], [10.09, 3.712, 0.806], [8.217, 8.046, 0.289], [6.051, 6.77, 0.081], [6.393, 4.194, 9.813], [2.146, 9.996, 2.63], [4.68, 1.175, 1.86], [6.519, 4.157, 5.551], [3.961, 8.427, 3.679], [1.3, 10.485, 9.352], [4.159, 2.007, 7.207], [1.365, 7.274, 5.929]], "Si": [[8.893, 10.153, 5.885], [3.687, 3.554, 6.933], [4.724, 0.756, 6.298], [2.276, 0.982, 10.035], [9.585, 2.488, 7.332], [1.319, 0.755, 2.356], [0.621, 4.876, 0.634], [7.419, 2.976, 9.321], [6.933, 5.089, 4.136], [1.451, 6.44, 4.531], [4.425, 6.864, 3.712], [1.403, 3.414, 8.657], [9.618, 7.223, 10.543], [7.283, 7.311, 9.73], [6.363, 9.146, 7.408], [3.081, 8.782, 2.323], [10.578, 9.6, 9.263], [7.893, 0.386, 0.088], [9.281, 7.553, 4.087], [10.54, 7.595, 6.685], [5.348, 0.642, 9.005], [5.35, 7.747, 1.24], [8.64, 5.384, 7.816], [6.885, 6.887, 5.684], [8.885, 0.652, 2.827], [0.562, 4.481, 6.24], [2.9, 4.347, 4.167], [4.849, 0.047, 0.725]]}}, "structure_relaxed_by_dft": {"cubic_cell_side_angstrom": 10.6, "positions_angstrom": {"B": [[2.937, 6.26, 1.692], [6.24, 4.708, 6.791], [9.097, 2.788, 1.08], [0.709, 7.069, 2.114], [7.51, 2.934, 2.918], [2.74, 4.745, 10.47], [8.713, 0.024, 8.041], [7.08, 1.112, 4.58], [7.774, 8.95, 2.057], [5.081, 4.35, 9.174], [2.464, 1.13, 4.553]], "Mg": [[3.444, 2.721, 1.203], [10.478, 2.962, 4.036], [4.73, 1.996, 3.641], [5.758, 4.911, 1.08]], "N": [[5.746, 6.278, 4.52], [2.284, 5.028, 1.272], [3.627, 0.703, 5.003], [8.67, 6.37, 9.299], [4.272, 9.049, 1.096], [9.562, 8.522, 5.53], [9.046, 10.439, 9.449], [7.109, 5.89, 7.112], [6.703, 2.085, 3.664], [3.943, 0.635, 9.981], [1.163, 4.685, 4.604], [6.27, 10.549, 10.299], [1.796, 1.517, 0.952], [8.358, 0.358, 4.455], [4.443, 6.432, 1.978], [8.184, 6.339, 4.599], [7.078, 4.315, 2.641], [8.907, 2.389, 2.517], [5.089, 10.255, 7.581], [8.366, 3.632, 8.064], [10.45, 6.335, 1.123], [2.003, 4.006, 7.177], [10.061, 3.252, 5.944], [0.288, 7.123, 3.488], [10.145, 5.849, 6.99], [8.179, 2.189, 0.082], [3.051, 6.046, 4.161], [2.113, 7.425, 1.839], [7.959, 10.373, 1.676], [7.866, 9.815, 7.244], [1.446, 4.687, 9.763], [1.469, 1.664, 3.828], [4.097, 4.381, 10.232], [5.044, 4.404, 7.697], [9.494, 0.787, 7.065]], "O": [[8.781, 8.468, 2.86], [6.555, 8.281, 2.158], [3.823, 3.707, 5.341], [6.42, 8.155, 8.687], [0.068, 8.439, 10.382], [10.398, 0.198, 2.431], [3.574, 3.503, 2.973], [6.195, 0.818, 5.602], [0.045, 8.657, 7.903], [6.395, 1.876, 8.641], [6.248, 8.315, 6.005], [2.432, 2.302, 9.093], [0.002, 2.663, 8.58], [10.076, 3.721, 0.81], [8.203, 8.056, 0.306], [6.042, 6.762, 0.079], [6.388, 4.188, 9.819], [2.168, 10.008, 2.64], [4.672, 1.181, 1.853], [6.535, 4.145, 5.547], [3.967, 8.425, 3.691], [1.307, 10.485, 9.323], [4.156, 1.997, 7.202], [1.369, 7.272, 5.939]], "Si": [[8.889, 10.151, 5.881], [3.686, 3.552, 6.939], [4.712, 0.747, 6.286], [2.272, 0.987, 10.025], [9.572, 2.49, 7.316], [1.317, 0.756, 2.355], [0.613, 4.882, 0.646], [7.41, 2.973, 9.313], [6.94, 5.072, 4.13], [1.461, 6.443, 4.536], [4.431, 6.859, 3.719], [1.398, 3.422, 8.655], [9.609, 7.225, 10.556], [7.274, 7.308, 9.727], [6.36, 9.138, 7.398], [3.085, 8.781, 2.33], [10.574, 9.599, 9.262], [7.885, 0.384, 0.082], [9.286, 7.548, 4.081], [10.534, 7.587, 6.69], [5.336, 0.636, 8.989], [5.343, 7.736, 1.245], [8.634, 5.38, 7.817], [6.892, 6.878, 5.674], [8.892, 0.627, 2.818], [0.555, 4.481, 6.233], [2.896, 4.347, 4.174], [4.846, 0.046, 0.72]]}}, "notes_on_the_results": {"known_limit": "Over the 6 cells of amorphous Si₆₅B₂₅Mg₁₀ oxynitride with 59% N, 6 of the 63 B atoms have only two neighbours. The learned potential's fast quench often leaves such atoms, so boron's coordination here, and the properties that depend on it, needn't be a real glass's."}, "run_times": ["melt and quench on the learned potential PET-MAD-S 1.6 (with VASP's single points, to correct its pressure), 6 runs (97 to 102 atoms): 5,933 to 6,905 s each on 4 vCPUs (AMD EPYC).", "r²SCAN+rVV10 relaxation in VASP, 6 runs (97 to 102 atoms): 182 to 681 s each on 16 vCPUs (AMD EPYC, Intel Xeon).", "r²SCAN response to a field in VASP, 4 runs (97 to 102 atoms): 558 to 698 s each on 16 vCPUs (AMD EPYC, Intel Xeon).", "r²SCAN+rVV10 force constants in VASP, 4 runs (97 to 102 atoms): 345 to 783 s each on 16 vCPUs (AMD EPYC, Intel Xeon).", "r²SCAN+rVV10 elastic constants in VASP, 6 runs (97 to 102 atoms): 551 to 1,126 s each on 16 vCPUs (AMD EPYC, Intel Xeon).", "HSE06 levels in VASP, 4 runs (97 to 102 atoms): 68 to 148 s each on 16 vCPUs (AMD EPYC, Intel Xeon).", "r²SCAN optical spectrum in VASP, 4 runs (97 to 102 atoms): 353 to 598 s each on 16 vCPUs (AMD EPYC, Intel Xeon)."]}